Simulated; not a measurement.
{"formula": "MgPt3", "space_group": "Pm-3m", "property": "electron–phonon coupling and superconductivity", "method": {"name": "Harmonic phonons and their coupling to the electrons by linear response in PBEsol, with spin–orbit coupling, and then the isotropic Eliashberg equations, with an assumed μ* of 0.13, the conventional value (arXiv:cond-mat/9604124), which we take at the phonons' root mean square energy", "program": "dft", "known_error": "In our tests on 11 heavy superconductors it gave 0.4 to 3.4 times the measured transition temperatures, and typically 0.8 times."}, "notes": ["The mesh of phonons stands for a supercell 12 Å wide. The electrons' smearing of 0.4 eV, with which the phonons were calculated, can hide a weak charge-density wave. For the sums over the Fermi surface, the phonons and their coupling were interpolated onto a much denser mesh.", "Our own script gets the gap at 0 K, which is Δ and not 2Δ, from the isotropic transition by Mitrović's fit, the coherence length from that gap, and the penetration depth from λ and the plasma energy, as means over directions for a crystal without defects.", "It's in PBEsol since we don't run r²SCAN's linear response with spin–orbit coupling."], "caution": "Some of these results are doubtful; see the notes after them.", "values": {"electron_phonon_coupling_lambda": 0.49, "lambda_by_the_element_that_moves": {"Mg": 0.02, "Pt": 0.48}, "three_lowest_branches_share_of_lambda_percent": 33, "most_strongly_coupled_share_of_the_zone_that_gives_half_of_lambda_percent": 46, "superconducting_temperature_K": 0.98, "superconducting_temperature_at_other_mu_star_K": {"0.10": 1.7, "0.16": 0.49}, "superconducting_temperature_anisotropic_K": 1.2, "superconducting_temperature_by_mcmillans_formula_K": 1.1, "superconducting_temperature_by_allen_and_dynes_formula_K": 1.1, "superconducting_gap_meV": 0.15, "gap_spread_percent": 39, "london_penetration_depth_nm": 44, "coherence_length_nm": 380, "sommerfeld_coefficient_with_phonon_enhancement_mJ_per_K2_per_mol_of_formula_units": 15, "states_of_both_spins_at_fermi_level_per_eV_per_atom": 1.08, "plasma_energy_eV": 5.5, "root_mean_square_fermi_speed_1e6_m_per_s": 0.4, "coupling_weighted_logarithmic_mean_phonon_energy_meV": 13, "coupling_weighted_root_mean_square_phonon_energy_meV": 15, "lambda_times_mean_square_phonon_energy_meV2": 110, "phonon_energy_below_which_half_of_lambda_lies_meV": 14, "highest_phonon_energy_meV": 36}, "structure": {"cell": {"a": 3.928}, "sites": [["Mg", "1a", 0, 0, 0], ["Pt", "3c", 0, 0.5, 0.5]], "relaxed_in": "r²SCAN", "starting_structure": "a calculated one from the Materials Project"}, "ground_state": {"method": "r²SCAN", "program": "dft", "energy_above_hull_meV_per_atom": 0, "magnetic_order": "none"}, "notes_on_the_results": {"notes": ["The values aren't for the structure given, but for the one to which it relaxes again in PBEsol without spin–orbit coupling, where its volume is 1.4% smaller.", "The density of states is averaged over much less than 0.1 eV, and a mean over that range differs from it.", "The anisotropic transition temperature is from equations that let the gap vary over the Fermi surface, and follow the density of states away from the Fermi level. At a quarter of that temperature, the middle 90% of the states at the Fermi level have gaps of 0.14 to 0.21 meV, a spread of 39% of their mean.", "With an eighth of the points on the mesh for the Fermi surface, λ comes out 1% lower, and the transition within 0.1 K. The full mesh's density of states is within 3% of the converged one. The phonons' own mesh wasn't refined. The phonons were calculated directly at none of the wavevectors that would double the primitive cell, so an instability there could be missed.", "The Fermi level lies on a narrow peak, where the density of states is 29% above its mean over about 0.2 eV either way. The smeared phonons don't feel that peak, and scattering would wash it out, so λ may be too high."]}, "run_times": {"this_property": ["PBEsol single point (4 atoms, 128 k-points): 5 s on 4 vCPUs (Intel Xeon).", "PBEsol relaxation, 2 runs (4 atoms): 7 s (686 k-points, 5 steps) and 15 s (3,456 k-points, 4 steps) on 4 vCPUs (Intel Xeon).", "PBEsol+SOC DFPT electron–phonon coupling with its ground state, Boltzmann resistivity and Eliashberg equations (4 atoms, 9×9×9 k-mesh, 3×3×3 q-mesh, 26×26×26 fine k- and q-mesh): 4.9 min on 60 vCPUs (Intel Xeon).", "Together these used 5.0 vCPU-hours."]}}